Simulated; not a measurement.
{"material": "amorphous Ge₆₁Al₃₃Ti₆ oxide", "family": "optical oxide films and glasses", "design": {"base": "Ge", "second": "Al", "second_percent": 33, "third": "Ti", "third_percent": 6, "fourth": null, "fourth_percent": 0}, "nominal_atomic_percent": {"Al": 11.64, "Ge": 21.52, "O": 64.73, "Ti": 2.12}, "method": "The learned potential PET-MAD-S 1.6 cooled 6 melts of about 102 atoms (starting temperature 3200 to 3800 K) at 71 to 83 K/ps, with its pressure corrected to DFT's, to 45% of their starting temperature, and then to 300 K in a few ps. r²SCAN+rVV10 then relaxed each glass's atoms and volume at 0 K. Springs kept the hot anions from pairing. So fast a quench leaves more disorder than a real glass has, and the composition may really crystallise or unmix. VASP then calculated the cells in r²SCAN+rVV10 at one k-point, without spin. A cell counts as relaxed if no force is over 0.15 eV/Å. A learned potential proposes how the ions follow a strain or a field, and directions in which it slides are pinned. That can leave one cell's modulus a fifth too high. The moduli are Voigt's averages, an upper bound. Neighbours are counted within 1.32 times the cation's usual distance to its three nearest anions, and their means are over the cations. The mean bond length averages each kind of bond's median. The formation energy is from the elements' crystals and molecules, whose runs had their own cutoff and k-meshes, with no correction. The electrons' responses are plain r²SCAN's. The spectrum is of independent electrons on a finer mesh, with the empty bands raised by HSE06's shift. Tauc's line is fitted where α is 30,000 to 200,000 per cm, and no gap is given where it ends well below the cells' lowest transitions. The index is at 633 nm, from ε∞ in a finite field, with that spectrum's dispersion.", "check_against_measurements": {"summary": "Against measurements on dense films and bulk glasses of oxides and oxynitrides, this method's mean error, and its root-mean-square error in a change, were: density 1% low and 5% (45 cases); Young's modulus 18% low and 21% (29 cases); index 1% high and 3% (34 cases); dielectric constant κ 3% low and 37% (76 cases); Tauc gap 13% low and 23% (31 cases, and 1 with no value). Over amorphous materials of all sorts, they were 1% high and 2% for 50 bond lengths, and 1% high and 13% for 53 coordination numbers. No formation energy or thermal conductivity was compared.", "properties": {"density": {"bar": "met", "least_change_taken_as_resolved": "12%"}, "Young's modulus": {"bar": "missed, with an error in a change of 21% (23% among films), against a bar of 11% and 64% for predicting no change", "least_change_taken_as_resolved": "26%"}, "refractive index": {"bar": "missed, with an error in a change of 4.1% among films, against a bar of 3.5% and 19% for predicting no change", "least_change_taken_as_resolved": "7%"}, "dielectric constant κ": {"bar": "missed, with an error in a change of 37% (45% among films), against a bar of 15% and 90% for predicting no change", "least_change_taken_as_resolved": "57%"}, "Tauc gap": {"bar": "missed, with an error in a change of 23%, against a bar of 9% and 39% for predicting no change", "least_change_taken_as_resolved": "26%"}, "mean bond length": {"bar": "missed, with an error in a change of 2.7% among films, against a bar of 2% and 22% for predicting no change", "least_change_taken_as_resolved": "4%"}, "mean coordination number": {"bar": "missed, with an error in a change of 13% (15% among films), against a bar of 10% and 69% for predicting no change", "least_change_taken_as_resolved": "17%"}}}, "density_g_per_cm3": {"mean": 3.815, "standard_error": 0.063, "cells": 6}, "youngs_modulus_gpa": {"mean": 80.583, "standard_error": 7.395, "cells": 6}, "refractive_index": {"mean": 1.724, "standard_error": 0.015, "cells": 4}, "static_dielectric_constant": {"mean": 8.186, "standard_error": 0.427, "cells": 4}, "tauc_gap_ev": {"mean": 4.567, "standard_error": 0.115, "cells": 4}, "mean_coordination": {"mean": 4.384, "standard_error": 0.056, "cells": 6}, "mean_bond_length_angstrom": {"mean": 1.786, "standard_error": 0.004, "cells": 6}, "formation_energy_ev_per_atom": {"mean": -2.227, "standard_error": 0.004, "cells": 6}, "reuss_lower_bound_on_youngs_modulus_gpa": 70.941, "neighbours": {"Al": {"O": {"number": 4.458, "median_distance_angstrom": 1.801}}, "Ge": {"O": {"number": 4.28, "median_distance_angstrom": 1.766}}, "O": {"Al": {"number": 0.811, "median_distance_angstrom": 1.801}, "Ge": {"number": 1.427, "median_distance_angstrom": 1.766}, "Ti": {"number": 0.154, "median_distance_angstrom": 1.894}}, "Ti": {"O": {"number": 5.083, "median_distance_angstrom": 1.894}}}, "spectrum": {"note": "Near and below the gap it includes the defect states that so fast a quench leaves.", "photon_energy_ev": [3.6, 4.1, 4.6, 5.1, 5.6, 6.1, 6.6, 7.1, 7.6], "epsilon_2": [0.003, 0.001, 0.022, 0.146, 0.441, 0.885, 1.262, 1.457, 1.631]}, "notes_on_the_results": {"remarks": ["HSE06's highest filled and lowest empty levels at Γ, which may be a defect's, lie 4.55, 4.42, 4.39, 3.70 eV apart in the cells. It puts the six levels on each side of the gap 1.33 eV further apart, on average, than r²SCAN does.", "Tauc's line is fitted to the cells' mean r²SCAN spectrum of independent electrons, raised by that much, where α is 30,000 to 200,000 cm⁻¹. α first reaches 10,000 cm⁻¹ at 4.95 eV and 100,000 cm⁻¹ at 5.90 eV.", "The cells' own indices are 1.718, 1.703, 1.768, 1.706, and those cells' mean density is 3.788 g/cm³."]}, "run_times": ["melt and quench on the learned potential PET-MAD-S 1.6 (with VASP's single points, to correct its pressure), 6 runs (102 atoms): 7,479 to 16,207 s each on 4 vCPUs (AMD EPYC).", "r²SCAN+rVV10 relaxation in VASP, 6 runs (102 atoms): 434 to 2,435 s each on 16 vCPUs (AMD EPYC, Intel Xeon).", "r²SCAN response to a field in VASP, 4 runs (102 atoms): 2,244 to 3,577 s each on 16 vCPUs (AMD EPYC).", "r²SCAN response to a field in VASP (again, by damped steps, as the Born charges had missed their sum rule), 2 runs (102 atoms): 2,598 to 3,592 s each on 16 vCPUs (AMD EPYC, Intel Xeon).", "r²SCAN+rVV10 force constants in VASP, 4 runs (102 atoms): 838 to 1,470 s each on 16 vCPUs (AMD EPYC, Intel Xeon).", "r²SCAN+rVV10 elastic constants in VASP, 6 runs (102 atoms): 1,617 to 2,805 s each on 16 vCPUs (AMD EPYC, Intel Xeon).", "HSE06 levels in VASP, 4 runs (102 atoms): 234 to 455 s each on 16 vCPUs (AMD EPYC, Intel Xeon).", "r²SCAN optical spectrum in VASP, 4 runs (102 atoms): 856 to 1,177 s each on 16 vCPUs (AMD EPYC)."]}